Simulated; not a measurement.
{"property": "hyperfine couplings of a paramagnetic defect, as ESR and ENDOR would see them", "host": "β-Ga₂O₃", "formula": "Ga2O3", "defect": "Sn on a site of Ga next to Zn on a site of Ga", "symbol": "Sn_Ga–Zn_Ga", "charge": 1, "spin_S": "1/2", "lies_on": "site 1 of Ga's 2 kinds (4 O at a mean 1.84 Å in the crystal) and site 2 of Ga's 2 kinds (6 O at a mean 2.00 Å in the crystal)", "method": "Every coupling is calculated by DFT, and not measured, in the plane-wave PAW program VASP 6.6.1 (a patched build), with the tensors as in Szász, Hornos, Marsman and Gali (Phys. Rev. B 88, 075202). Each is under its method's name: the screened hybrid HSE06; DD-PBE0, an unscreened hybrid with a share of 1/ε∞ = 0.265 of exact exchange (with ε∞ from r²SCAN in our DFT code); the meta-GGA r²SCAN; or the GGA PBEsol. With less exact exchange a trapped carrier tends to spread further. The cell has 170 sites, on r²SCAN's lattice from our DFT code, with the Γ point alone, a cutoff of 405 eV and the PAW files Ga_d_GW, O, Sn_d_GW and Zn_GW. The starting structure and the spin came from an earlier search over sites, shapes and spins, in r²SCAN and HSE06 in our DFT code. HSE06 relaxed it at that spin, aiming at forces under 0.05 eV/Å. Each method was then made self-consistent at that one structure and spin, from HSE06's orbitals. The contact term includes VASP's perturbative term for the core's polarisation at O, which VASP finds with a GGA's potential in every method. It leaves out the frozen core's polarisation at Ga, Sn and Zn. The calculation is scalar-relativistic, with no spin–orbit coupling, and so has no g shift and no orbital term. It has no vibrations either. Nuclear spins, moments and abundances are from EasySpin's table, after Stone (IAEA INDC(NDS)-0658 and 0650). For Zn the quadrupole moment is from Stone's later table (INDC(NDS)-0833).", "lab_check": "For nuclei other than transition-metal guests' own, the method passed its check against 73 measured couplings of 45 centres: HSE06's median error in a coupling's size was 7%, with 65 within 30%. DD-PBE0's was 7%, r²SCAN's 10% and PBEsol's 19%. HSE06's median error in 16 measured quadrupole couplings' sizes was 8%, and 58 of 71 centres had the point group of their source's model. Signs weren't checked, and many of the measured values were read from abstracts or from others' tables. Another 8 measured centres have no finished calculation.", "known_error": "In tests in HSE06 on a few centres, the largest coupling of the atom with the most spin changed by up to 7% in a cell twice as large (5 centres, in SiC, AlN, Si₃N₄ and HfO₂), by up to 3% with a higher cutoff and finer grids (9 centres), and by under 1% when relaxed further (10). In the first two of those tests, weaker couplings changed by up to 11% and 6%. All of those were at the Γ point. For five more centres in smaller cells of InGaZnO₄, In₂O₃ and ZnO, three of them at a mean-value point, the higher cutoff and finer grids changed none by over 4%. In narrower gaps the spin reaches further, and the errors are larger: for Se⁺ in Si, in PBEsol, 512 sites on a mesh changed the nearest Si's coupling by about 20%, and a weaker one by over a factor of two. Each PAW file was tested on a few small radicals or free ions, against all-electron X2C in PySCF in the same functional, with the coupling's operator by our own code. Each isotope below has VASP's error in a for the worst test with s-like spin, and for the worst with pure p or d spin, whose a comes from polarisation alone, where there was such a test. Those errors are percentages of the all-electron HSE06 value, and a positive one lies on the side away from zero. With p or d spin, much of r²SCAN's and PBEsol's difference from HSE06 in a is this error in the core's treatment, so b and the atoms' spins compare the functionals more fairly. The field gradients weren't tested in that way. Quadrupole couplings of B, Zn, Ga, Ge and In may be somewhat off. Searching 61 defects again, with three times the random moves, found a lower state at 7 of their 183 stable charges (4%).", "definitions": "Couplings are for H = S·A·I, with the state's whole spin S, and include the sign of the isotope's magnetic moment. The isotropic part a is the contact term. The axial part b is half of the dipolar principal value of largest size, so an axial tensor has a + 2b along its axis and a − b across it. At g = 2, 28.0 MHz splits a line by 1 mT. Vzz is the electric field gradient's principal value of largest size, and η is |Vxx − Vyy|/|Vzz|. In the methods other than HSE06, b and Vzz are from the principal values whose axes lie nearest to HSE06's. An atom's spin is the net spin, in electrons, of all the space that is nearer to it than to any other atom, so a vacancy's is shared among its neighbours. The parts by angular momentum are those within its PAW sphere, which misses much of a diffuse orbital and can take in some of a neighbour's. Places are in Å from the defect's middle. They and the axes are in the Cartesian frame of the primitive cell below. A small v is a vacancy.", "structure_in_HSE06": {"in_words": "One Zn lies on a 4-fold site of Ga, with 4 O at 1.87 to 2.02 Å. One Sn lies on a 6-fold site of Ga, with 6 O at 2.01 to 2.10 Å. Those two atoms are 3.40 Å apart.", "atoms_as_element_x_y_z_spin": ["Zn 1.68 0.00 -0.24 0.02", "Sn -1.68 0.00 0.24 0.00", "O 2.63 -1.61 -0.13 0.02", "O 2.63 1.61 -0.13 0.02", "O 0.20 0.00 1.00 0.00", "O -3.66 0.00 -0.16 0.00", "O 1.16 0.00 -2.19 0.87", "O -1.31 1.56 -1.00 0.01", "O -1.31 -1.56 -1.00 0.01", "O -1.86 -1.55 1.63 0.00", "O -1.86 1.56 1.63 0.00"]}, "spin_on_all_atoms_by_element": {"HSE06": {"Ga": -0.02, "O": 1.0, "Sn": 0.0, "Zn": 0.02}, "DD-PBE0": {"Ga": -0.02, "O": 1.0, "Sn": 0.0, "Zn": 0.01}, "r²SCAN": {"Ga": -0.02, "O": 0.98, "Sn": 0.0, "Zn": 0.04}, "PBEsol": {"Ga": -0.01, "O": 0.97, "Sn": 0.0, "Zn": 0.04}}, "isotopes": {"⁶⁷Zn": {"I": "5/2", "γ/2π_MHz/T": 2.669, "Q_barn": 0.122, "natural_abundance_percent": 4.1, "tests_on_radicals": {"with s-like spin": {"all_electron_a_in_HSE06_MHz": 577, "VASP's_error_percent": {"HSE06": -2, "r²SCAN": -1, "PBEsol": 0}}, "VASP's_error_in_b_in_HSE06_percent": 3}}, "¹¹⁹Sn": {"I": "1/2", "γ/2π_MHz/T": -15.966, "natural_abundance_percent": 8.59, "tests_on_radicals": {"with s-like spin": {"all_electron_a_in_HSE06_MHz": -4108, "VASP's_error_percent": {"HSE06": -2, "r²SCAN": -3, "PBEsol": 4}}, "with pure p spin": {"all_electron_a_in_HSE06_MHz": -1134, "VASP's_error_percent": {"HSE06": -9, "r²SCAN": -22, "PBEsol": 8}}, "VASP's_error_in_b_in_HSE06_percent": 0}}, "¹⁷O": {"I": "5/2", "γ/2π_MHz/T": -5.774, "Q_barn": -0.0256, "natural_abundance_percent": 0.038, "tests_on_radicals": {"with s-like spin": {"all_electron_a_in_HSE06_MHz": -275, "VASP's_error_percent": {"HSE06": 3, "r²SCAN": 15, "PBEsol": 6}}, "with pure p spin": {"all_electron_a_in_HSE06_MHz": -58.8, "VASP's_error_percent": {"HSE06": 5, "r²SCAN": 69, "PBEsol": 19}}, "VASP's_error_in_b_in_HSE06_percent": 2}}, "⁶⁹Ga": {"I": "3/2", "γ/2π_MHz/T": 10.248, "Q_barn": 0.171, "natural_abundance_percent": 60.108, "tests_on_radicals": {"with s-like spin": {"all_electron_a_in_HSE06_MHz": 1783, "VASP's_error_percent": {"HSE06": -1, "r²SCAN": -3, "PBEsol": 0}}, "with pure p spin": {"all_electron_a_in_HSE06_MHz": -310, "VASP's_error_percent": {"HSE06": 22, "r²SCAN": 31, "PBEsol": 5}}, "VASP's_error_in_b_in_HSE06_percent": -2}}}, "about_the_shells": "No symmetry was imposed on the runs. The approximate point group has those of the crystal's operations that keep the nearby atoms within 0.07 Å (0.2 Å in a flexible network, if its bonds match), and the main spins and their couplings within 15%, in HSE06 or on a mesh if one was run. Spins and tensors are averaged over it, since the supercell and its k-point often have less symmetry than the defect. Where they split like nuclei by more than that, the group found is too low. A shell is the nuclei of one element that lie about as far from the defect's middle and whose principal values match within about 5% of the largest, by symmetry or by chance. Its values are their mean, and its place, neighbours and axis are those of one of them. Only the defect's own atoms, those with the most spin and the most strongly coupled are given, and none that lies nearly as close to the defect's image in the next cell. The values are for one frozen structure, whose spin can be gathered on fewer atoms than ESR finds. A real centre that hops or tunnels between like distortions shows their average, and one on another of the host's sites may differ.", "approximate_point_group": "Cs", "shells": [{"nucleus": "⁶⁷Zn", "count": 1, "role": "the defect's own", "place_Å": "1.68 0.00 -0.24", "from_the_nearest_atom_with_the_most_spin_Å": 2.02, "neighbours": "4 O at 1.87 to 2.02 Å", "spin_on_each_atom": {"HSE06": 0.016, "DD-PBE0": 0.014, "r²SCAN": 0.037, "PBEsol": 0.041}, "spin_in_its_sphere_in_HSE06": {"s": -0.005, "p": -0.004, "d": 0.025}, "isotropic_a_MHz": {"HSE06": -20.6, "DD-PBE0": -20.1, "r²SCAN": -27.5, "PBEsol": -19.4}, "axial_b_MHz": {"HSE06": 3.17, "DD-PBE0": 3.04, "r²SCAN": 4.93, "PBEsol": 4.74}, "principal_values_in_HSE06_MHz": [-24.8, -22.8, -14.3], "axis_of_b_in_HSE06": "-0.17 0.00 0.99", "quadrupole_coupling_eQVzz/h_MHz": {"HSE06": 23.1, "DD-PBE0": 23.2, "r²SCAN": 23.0, "PBEsol": 20.7}, "η_in_HSE06": 0.76}, {"nucleus": "¹¹⁹Sn", "count": 1, "role": "the defect's own", "place_Å": "-1.68 0.00 0.24", "from_the_nearest_atom_with_the_most_spin_Å": 3.73, "neighbours": "6 O at 2.01 to 2.10 Å", "spin_on_each_atom": {"HSE06": 0.0, "DD-PBE0": 0.0, "r²SCAN": 0.0, "PBEsol": 0.0}, "isotropic_a_MHz": {"HSE06": 8.21, "DD-PBE0": 7.68, "r²SCAN": 13.2, "PBEsol": 11.2}, "axial_b_MHz": {"HSE06": -0.42, "DD-PBE0": -0.44, "r²SCAN": -0.17, "PBEsol": -0.07}, "principal_values_in_HSE06_MHz": [8.98, 8.3, 7.37]}, {"nucleus": "¹⁷O", "count": 1, "role": "the one with the most spin in HSE06", "place_Å": "1.16 0.00 -2.19", "neighbours": "1 Zn at 2.02 Å and 2 Ga at 2.05 Å", "spin_on_each_atom": {"HSE06": 0.874, "DD-PBE0": 0.884, "r²SCAN": 0.75, "PBEsol": 0.561}, "spin_in_its_sphere_in_HSE06": {"s": 0.013, "p": 0.696}, "isotropic_a_MHz": {"HSE06": -51.1, "DD-PBE0": -52.4, "r²SCAN": -93.3, "PBEsol": -22.9}, "core's_part_of_a_in_HSE06_MHz": 110, "axial_b_MHz": {"HSE06": -129, "DD-PBE0": -130, "r²SCAN": -112, "PBEsol": -81.3}, "principal_values_in_HSE06_MHz": [-309, 77.9, 77.3], "axis_of_b_in_HSE06": "0.99 0.00 0.11", "quadrupole_coupling_eQVzz/h_MHz": {"HSE06": -13.8, "DD-PBE0": -14.0, "r²SCAN": -11.4, "PBEsol": -7.14}, "η_in_HSE06": 0.01}, {"nucleus": "⁶⁹Ga", "count": 2, "place_Å": "1.48 -1.60 -3.44", "from_the_nearest_atom_with_the_most_spin_Å": 2.05, "neighbours": "6 O at 1.92 to 2.08 Å", "spin_on_each_atom": {"HSE06": -0.006, "DD-PBE0": -0.006, "r²SCAN": -0.007, "PBEsol": -0.005}, "spin_in_its_sphere_in_HSE06": {"s": -0.003, "p": -0.006, "d": -0.001}, "isotropic_a_MHz": {"HSE06": -50.4, "DD-PBE0": -49.9, "r²SCAN": -49.9, "PBEsol": -49.3}, "axial_b_MHz": {"HSE06": -0.62, "DD-PBE0": -0.61, "r²SCAN": -0.91, "PBEsol": -0.61}, "principal_values_in_HSE06_MHz": [-51.6, -50.2, -49.4], "axis_of_b_in_HSE06": "-0.17 0.69 0.70", "quadrupole_coupling_eQVzz/h_MHz": {"HSE06": 14.3, "DD-PBE0": 14.5, "r²SCAN": 12.4, "PBEsol": 10.7}, "η_in_HSE06": 0.56}, {"nucleus": "¹⁷O", "count": 2, "place_Å": "3.35 -1.51 -3.01", "from_the_nearest_atom_with_the_most_spin_Å": 2.78, "neighbours": "3 Ga at 1.84 to 1.92 Å", "spin_on_each_atom": {"HSE06": 0.02, "DD-PBE0": 0.019, "r²SCAN": 0.023, "PBEsol": 0.027}, "spin_in_its_sphere_in_HSE06": {"s": 0.001, "p": 0.018}, "isotropic_a_MHz": {"HSE06": -2.52, "DD-PBE0": -2.71, "r²SCAN": -1.96, "PBEsol": 0.01}, "core's_part_of_a_in_HSE06_MHz": 3.01, "axial_b_MHz": {"HSE06": -3.98, "DD-PBE0": -3.86, "r²SCAN": -4.4, "PBEsol": -4.39}, "principal_values_in_HSE06_MHz": [-10.5, 1.49, 1.43], "axis_of_b_in_HSE06": "0.71 -0.48 -0.51", "quadrupole_coupling_eQVzz/h_MHz": {"HSE06": 6.85, "DD-PBE0": 6.84, "r²SCAN": 6.6, "PBEsol": 6.52}, "η_in_HSE06": 0.11}, {"nucleus": "¹⁷O", "count": 2, "place_Å": "2.63 -1.61 -0.13", "from_the_nearest_atom_with_the_most_spin_Å": 2.99, "neighbours": "2 Ga at 1.80 to 1.88 Å and 1 Zn at 1.87 Å", "spin_on_each_atom": {"HSE06": 0.019, "DD-PBE0": 0.017, "r²SCAN": 0.042, "PBEsol": 0.07}, "spin_in_its_sphere_in_HSE06": {"p": 0.018}, "isotropic_a_MHz": {"HSE06": -2.28, "DD-PBE0": -2.3, "r²SCAN": -5.28, "PBEsol": -3.25}, "core's_part_of_a_in_HSE06_MHz": 2.86, "axial_b_MHz": {"HSE06": -3.7, "DD-PBE0": -3.44, "r²SCAN": -7.28, "PBEsol": -10.0}, "principal_values_in_HSE06_MHz": [-9.67, 1.46, 1.37], "axis_of_b_in_HSE06": "-0.41 0.66 -0.63", "quadrupole_coupling_eQVzz/h_MHz": {"HSE06": 6.21, "DD-PBE0": 6.19, "r²SCAN": 6.11, "PBEsol": 5.64}, "η_in_HSE06": 0.4}, {"nucleus": "⁶⁹Ga", "count": 2, "place_Å": "4.34 3.04 -2.72", "from_the_nearest_atom_with_the_most_spin_Å": 4.44, "neighbours": "4 O at 1.83 to 1.87 Å", "spin_on_each_atom": {"HSE06": 0.001, "DD-PBE0": 0.001, "r²SCAN": 0.0, "PBEsol": 0.0}, "spin_in_its_sphere_in_HSE06": {"p": 0.001, "d": 0.001}, "isotropic_a_MHz": {"HSE06": -3.33, "DD-PBE0": -2.9, "r²SCAN": -6.0, "PBEsol": -4.88}, "axial_b_MHz": {"HSE06": 0.76, "DD-PBE0": 0.75, "r²SCAN": 0.72, "PBEsol": 0.63}, "principal_values_in_HSE06_MHz": [-4.23, -3.94, -1.81], "axis_of_b_in_HSE06": "0.54 0.82 0.20", "quadrupole_coupling_eQVzz/h_MHz": {"HSE06": -15.1, "DD-PBE0": -15.1, "r²SCAN": -14.5, "PBEsol": -14.3}, "η_in_HSE06": 0.87}, {"nucleus": "⁶⁹Ga", "count": 2, "place_Å": "4.48 -1.54 0.18", "from_the_nearest_atom_with_the_most_spin_Å": 4.36, "neighbours": "6 O at 1.88 to 2.10 Å", "spin_on_each_atom": {"HSE06": 0.0, "DD-PBE0": 0.0, "r²SCAN": 0.0, "PBEsol": 0.0}, "isotropic_a_MHz": {"HSE06": -3.59, "DD-PBE0": -3.37, "r²SCAN": -7.29, "PBEsol": -8.24}, "axial_b_MHz": {"HSE06": 0.28, "DD-PBE0": 0.26, "r²SCAN": 0.61, "PBEsol": 0.75}, "principal_values_in_HSE06_MHz": [-3.97, -3.76, -3.02], "axis_of_b_in_HSE06": "0.95 -0.17 0.27", "quadrupole_coupling_eQVzz/h_MHz": {"HSE06": 16.7, "DD-PBE0": 16.8, "r²SCAN": 16.0, "PBEsol": 15.8}, "η_in_HSE06": 0.96}], "agreement_between_methods": {"about": "Each is against HSE06. The overlap is 1 − Σ|s − s′|/Σ(|s| + |s′|) over all atoms, and is 1 where their spins are the same. The counts and the mean are over the shells above that have a principal value of 5 MHz or more in HSE06, and the mean is of the changes' sizes, in the principal value whose axis lies nearest to that of HSE06's largest. DD-PBE0 has nearly HSE06's share of exact exchange in this host, so their agreement is little test.", "DD-PBE0": {"overlap_of_the_atoms'_spins": 0.99, "shells_with_the_same_sign_of_a": "6 of 6", "same_strongest_shell": true, "mean_change_in_the_largest_principal_value_percent": 3}, "r²SCAN": {"overlap_of_the_atoms'_spins": 0.88, "shells_with_the_same_sign_of_a": "6 of 6", "same_strongest_shell": true, "mean_change_in_the_largest_principal_value_percent": 36}, "PBEsol": {"overlap_of_the_atoms'_spins": 0.7, "shells_with_the_same_sign_of_a": "5 of 6", "same_strongest_shell": true, "mean_change_in_the_largest_principal_value_percent": 41}}, "host_crystal": {"space_group": "C2/m", "primitive_cell_Å": ["0.0000 3.0398 0.0000", "-1.3888 0.0000 5.6410", "6.1283 -1.5199 0.0022"], "supercell_matrix": [[-2, -2, -1], [-4, 1, 0], [1, -1, -2]], "nearest_image_Å": 12.6}, "run_times": ["a rough start in PBEsol or PBEsol+U, an HSE06 relaxation, and the couplings in HSE06 and then in the three other methods, in VASP (170 atoms): 7,501 s on 32 vCPUs (Intel Xeon)."]}